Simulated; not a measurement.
{"material": "Im-3m Na(110) on P-6m2 WN(10-10)", "family": "joints between two conductors", "design": {"substrate": "WN", "film": "Na", "fit": 1}, "method": "One abrupt interface between two stoichiometric slabs in vacuum, at 0 K, with the film strained to the substrate. Indices are on the axes of each space group's standard setting. Each crystal was relaxed beforehand in r²SCAN+rVV10 in VASP. The learned potential PET-MAD ranked its faces and endings, and with D3 chose the arrangement, and but for magnetic metals and some other magnets set the film's thinning and inner displacements and each slab's far face, which DFT holds as they are. r²SCAN+rVV10 in our DFT code (PAW, 480 eV, dipole correction) relaxed up to 6 Å on each side of the interface, and the same atoms of each slab alone, for up to three pairs of endings. The values are those of the pair with the highest work of separation less the cost of its two cuts, which is the potential's less what the bare slabs gain in DFT.", "check_against_measurements": {"summary": "The works were compared with published values for 30 pairs. The 6 pairs of solid elements, whose values rest on estimated surface energies, were 0.27 J/m² off (root mean square), but the 24 of a metal on a carbide, nitride or boride, mostly measured as liquid drops and then raised by 28% (the median by which the solid metals' calculated surface energies exceed their liquids' measured surface tensions), were 1.3 J/m² too high on average, and their differences hardly beat predicting none (1.15 against 1.26 J/m²). The work functions of 41 faces, nearly all of elements, were 0.31 eV off, and 0.11 eV too low on average. Works between other compounds, and the distance, are unchecked. About a fifth of the library was added after this comparison: most of its magnets, ordered alloys and semimetals, every crystal of over 24 atoms, and those with Pr, Nd or a noble gas.", "properties": {"work of separation": {"bar": "missed, with an error in a change of 1.18 J/m², against a bar of 0.45 and 1.44 for predicting no change", "least_change_taken_as_resolved": "1.45 J/m²"}, "contact potential": {"bar": "missed, with an error in a change of 0.41 eV, against a bar of 0.30 and 0.82 for predicting no change", "least_change_taken_as_resolved": "0.45 eV"}}}, "warnings": ["Nothing tests how far the two crystals would react in time, or whether this interface could be grown. Other faces, endings or oxygen contents can give very different values."], "substrate": {"formula": "WN", "space_group": "P-6m2", "lattice_lengths_A": [2.845, 2.845, 2.888], "face": "(10-10)", "cells_in_the_ending": 1, "outer_planes_before_relaxing": "N, W at 0.8 Å, N at 2.5 Å", "on_the_relaxed_bare_face": "each element's outermost atom lies at a depth of 0.0 Å for N and 0.7 Å for W", "bare_work_function_eV": 5.1}, "film": {"formula": "Na", "space_group": "Im-3m", "lattice_lengths_A": [4.183, 4.183, 4.183], "face": "(110)", "cells_in_the_ending": 1, "outer_planes_before_relaxing": "Na, Na at 3.0 Å", "note": "The lattice lengths are the unstrained crystal's, and the bare levels the strained film's.", "bare_work_function_eV": 2.97}, "fit": "4 cells of Na(110) on 6 of WN(10-10), with [1-10] along [0001], in 49.3 Å² and 76 atoms; the film is strained by +2.0% and −2.4% in the plane and −0.2% along its normal", "values": {"work_of_separation_J_per_m2": 1.32, "shortest_distance_across_A": 2.3, "contact_potential_eV": -2.12}, "standard_errors": {}, "definitions": {"work_of_separation_J_per_m2": "The energy to part the interface into two relaxed slabs, with the film still strained.", "shortest_distance_across_A": "The shortest distance between an atom of the substrate and one of the film.", "contact_potential_eV": "The film's work function less the substrate's, on the bare faces that join."}, "search": ["the learned potential PET-MAD, with D3's dispersion, relaxed 32 placings, and has a work of separation of 1.29 J/m² for this one", "WN ends, before relaxing and in one cell of its face, in N, W at 0.8 Å, N at 2.5 Å"], "other_endings": [], "bonding": "shortest distance across 2.30 Å (Na–N, the film's atom first); contacts within 1.17 times their covalent radii and 0.7 Å of both atoms' shortest: Na–N 12.2 per nm² at 2.30–2.64 Å", "structure": {"cell_A": [[0.0, 5.776, 0.0], [-8.535, 0.0, 0.0], [0.0, 0.0, 34.56]], "symbols": "W N W N W N W N W N W N W N W N W N W N W N W N W N W N W N W N W N W N W N W N W N W N W N W N W N W N W N W N W N W N Na Na Na Na Na Na Na Na Na Na Na Na Na Na Na Na", "substrate_atoms": 60, "positions_from_the_learned_potential_A": [[-5.69, 5.77, 6.54], [-4.27, 1.44, 7.25], [-4.27, 5.77, 8.91], [-2.85, 1.45, 9.75], [-5.69, 0.0, 11.39], [-4.27, 1.44, 12.21], [-4.27, 5.77, 13.85], [-2.85, 1.45, 14.64], [-5.69, 5.77, 16.28], [-4.26, 1.44, 17.05], [-5.69, 2.89, 6.54], [-4.27, 4.33, 7.25], [-4.27, 2.89, 8.91], [-2.85, 4.33, 9.75], [-5.69, 2.89, 11.39], [-4.27, 4.33, 12.21], [-4.27, 2.89, 13.85], [-2.84, 4.33, 14.63], [-5.69, 2.88, 16.28], [-4.26, 4.33, 16.99], [-2.84, 5.77, 6.54], [-1.42, 1.44, 7.25], [-1.42, 5.77, 8.91], [-0.0, 1.45, 9.75], [-2.84, 0.0, 11.39], [-1.42, 1.44, 12.21], [-1.43, 5.77, 13.85], [-0.0, 1.45, 14.63], [-2.84, 5.77, 16.27], [-1.42, 1.44, 17.02], [-2.84, 2.89, 6.54], [-1.42, 4.33, 7.25], [-1.42, 2.89, 8.91], [-0.0, 4.33, 9.75], [-2.84, 2.89, 11.39], [-1.42, 4.33, 12.21], [-1.43, 2.89, 13.85], [-0.0, 4.33, 14.64], [-2.84, 2.89, 16.27], [-1.42, 4.33, 17.02], [-8.53, 5.77, 6.54], [-7.11, 1.44, 7.25], [-7.11, 5.77, 8.91], [-5.69, 1.45, 9.75], [-8.53, 0.0, 11.39], [-7.11, 1.44, 12.21], [-7.12, 0.0, 13.85], [-5.69, 1.45, 14.64], [-0.0, 5.77, 16.27], [-7.12, 1.44, 16.99], [-8.53, 2.89, 6.54], [-7.11, 4.33, 7.25], [-7.11, 2.89, 8.91], [-5.69, 4.33, 9.75], [-8.53, 2.89, 11.39], [-7.11, 4.33, 12.21], [-7.11, 2.89, 13.85], [-5.69, 4.34, 14.64], [-0.0, 2.88, 16.27], [-7.12, 4.33, 17.05], [-6.75, 4.37, 28.02], [-4.62, 4.36, 25.07], [-6.77, 4.34, 22.18], [-4.69, 4.31, 19.23], [-0.35, 1.48, 28.02], [-6.75, 1.48, 25.07], [-0.37, 1.45, 22.09], [-6.66, 1.42, 19.23], [-2.49, 4.37, 28.02], [-0.35, 4.36, 25.07], [-2.47, 4.34, 22.09], [-0.22, 4.32, 19.11], [-4.62, 1.48, 28.02], [-2.49, 1.48, 25.07], [-4.61, 1.45, 22.19], [-2.62, 1.43, 19.11]], "relaxed_positions_A": [[-5.69, 5.77, 6.54], [-4.27, 1.44, 7.25], [-4.27, 5.77, 8.91], [-2.85, 1.45, 9.75], [-5.69, 0.0, 11.39], [-4.27, 1.44, 12.21], [-4.27, 5.77, 13.87], [-2.85, 1.44, 14.65], [-5.69, 5.78, 16.31], [-4.25, 1.44, 17.11], [-5.69, 2.89, 6.54], [-4.27, 4.33, 7.25], [-4.27, 2.89, 8.91], [-2.85, 4.33, 9.75], [-5.69, 2.89, 11.39], [-4.27, 4.33, 12.21], [-4.27, 2.89, 13.87], [-2.84, 4.33, 14.64], [-5.69, 2.89, 16.31], [-4.27, 4.33, 17.05], [-2.84, 5.77, 6.54], [-1.42, 1.44, 7.25], [-1.42, 5.77, 8.91], [-0.0, 1.45, 9.75], [-2.84, 0.0, 11.39], [-1.42, 1.44, 12.21], [-1.42, 5.78, 13.87], [-0.0, 1.44, 14.64], [-2.84, 5.78, 16.3], [-1.44, 1.44, 17.07], [-2.84, 2.89, 6.54], [-1.42, 4.33, 7.25], [-1.42, 2.89, 8.91], [-0.0, 4.33, 9.75], [-2.84, 2.89, 11.39], [-1.42, 4.33, 12.21], [-1.42, 2.89, 13.87], [0.0, 4.33, 14.65], [-2.84, 2.89, 16.3], [-1.41, 4.33, 17.07], [-8.53, 5.77, 6.54], [-7.11, 1.44, 7.25], [-7.11, 5.77, 8.91], [-5.69, 1.45, 9.75], [-8.53, 0.0, 11.39], [-7.11, 1.44, 12.21], [-7.11, 0.0, 13.87], [-5.68, 1.44, 14.65], [-0.0, 5.78, 16.3], [-7.11, 1.44, 17.05], [-8.53, 2.89, 6.54], [-7.11, 4.33, 7.25], [-7.11, 2.89, 8.91], [-5.69, 4.33, 9.75], [-8.53, 2.89, 11.39], [-7.11, 4.33, 12.21], [-7.11, 2.89, 13.87], [-5.7, 4.33, 14.65], [-0.0, 2.89, 16.3], [-7.13, 4.33, 17.11], [-6.75, 4.36, 28.19], [-4.62, 4.35, 25.24], [-6.77, 4.34, 22.26], [-4.7, 4.32, 19.31], [-0.35, 1.47, 28.19], [-6.75, 1.47, 25.24], [-0.37, 1.45, 22.19], [-6.66, 1.43, 19.3], [-2.48, 4.36, 28.19], [-0.35, 4.35, 25.24], [-2.47, 4.34, 22.19], [-0.23, 4.32, 19.17], [-4.62, 1.47, 28.19], [-2.48, 1.47, 25.24], [-4.6, 1.45, 22.27], [-2.61, 1.44, 19.17]], "largest_force_eV_per_A": 0.008}, "run_times": ["structure search with the learned potential PET-MAD and D3 (76 atoms): 108 s on 16 vCPUs (AMD EPYC).", "r²SCAN+rVV10 relaxation of a slab in our DFT code, 3 runs (16 to 76 atoms): 24 to 85 s each on 16 vCPUs (AMD EPYC, Intel Xeon).", "r²SCAN+rVV10 single point of a slab in our DFT code, 3 runs (16 to 76 atoms): 10 to 85 s each on 16 vCPUs (AMD EPYC)."]}